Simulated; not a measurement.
{"formula": "Cu3Pt3Te8", "space_group": "R-3m", "property": "Bader charges", "method": {"name": "r²SCAN+rVV10, with Bader's analysis of the density", "program": "our DFT code", "known_error": "In our tests on over 100 crystals, our DFT code's and VASP's mean charges of an element differed by 0.01 e in the median, and by about 0.3 e at most, in perchlorates, where our DFT code's match a calculation with all the electrons."}, "notes": ["Sites are numbered by element in the order of the structure's list, and are given only where an element's atoms differ by 0.05 e or more.", "A Bader charge is not an oxidation state: in a salt it's usually smaller, and in an alloy it also counts how the atoms share the space.", "Our own script averages the atoms' charges, and gives any maximum of the density on a bond between two like atoms of a non-metal or metalloid to those atoms.", "Electrons between the atoms, as in an electride, count as an atom's unless the density has a maximum there.", "The values leave out spin–orbit coupling."], "structure": {"cell": {"a": 7.947, "c": 18.743}, "sites": [["Cu", "3a", 0, 0, 0], ["Cu", "6c", 0, 0, 0.3845], ["Pt", "9d", 0.5, 0, 0.5], ["Te", "6c", 0, 0, 0.242], ["Te", "18h", 0.155, 0.845, 0.0854]], "relaxed_in": "r²SCAN+rVV10", "starting_structure": "a calculated one from the Alexandria database"}, "values": {"mean_charges_e": {"Cu": 0.21, "Pt": -0.38, "Te": 0.06}, "charges_of_unlike_sites_e": {"Cu1": 0.27, "Cu2": 0.18, "Te1": 0.18, "Te2": 0.02}, "mean_basin_volumes_Å3": {"Cu": 15.8, "Pt": 20.4, "Te": 29.1}}, "ground_state": {"method": "r²SCAN+rVV10", "program": "our DFT code", "energy_above_hull_meV_per_atom": 66, "magnetic_order": "none"}, "run_times": {"this_property": ["Our DFT code, r²SCAN+rVV10 single point with Bader charges (14 atoms, 7×7×7 k-mesh): 42 s on 16 vCPUs (Intel Xeon)."]}}